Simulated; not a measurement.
{"formula": "MgZn2As2", "space_group": "P-3m1", "property": "elastic stiffness", "method": {"name": "r²SCAN, from the stresses under strains of about 1% with the atoms relaxed, at 0 K", "program": "dft", "known_error": "In our tests of r²SCAN on semiconductors and insulators without moments, the bulk modulus was typically 6% from the measured one (167 crystals), and the shear modulus 4%, mostly too high (57)."}, "notes": ["The constants are the independent ones, in Voigt's notation, with x along a and y in the plane of a and b.", "The first three moduli are a polycrystal's, as Hill's means of Reuss's and Voigt's bounds, and they give the sound speeds and the Debye temperature. The hydrostatic bulk modulus is a single crystal's, in the limit of zero pressure. The minimum conductivity is Cahill's estimate of what vibrations alone would carry in the same solid fully disordered, at high temperature, and isn't the crystal's.", "An elastically stable crystal can still have unstable vibrations."], "caution": "The crystal's structure or ground state is in some doubt; see the notes after the results.", "structure": {"cell": {"a": 4.05, "c": 6.688}, "sites": [["Mg", "1a", 0, 0, 0], ["Zn", "2d", "1/3", "2/3", 0.3732], ["As", "2d", "1/3", "2/3", 0.7605]], "relaxed_in": "r²SCAN", "starting_structure": "a calculated one, made by putting other elements into a structure from the Materials Project or the Crystallography Open Database and relaxing it with the learned potential PET-OMat"}, "values": {"bulk_modulus_GPa": 69.9, "shear_modulus_GPa": 36.0, "young_modulus_GPa": 92.1, "poisson_ratio": 0.28, "elastically_stable": true, "elastic_constants_GPa": {"C11": 139, "C12": 49.1, "C13": 30.9, "C33": 131, "C44": 24.2, "C14": -6.2}, "density_g_per_cm3": 5.33, "hydrostatic_bulk_modulus_GPa": 69.7, "bulk_modulus_bounds_GPa": [69.7, 70.1], "shear_modulus_bounds_GPa": [33.3, 38.6], "universal_anisotropy_index": 0.79, "bulk_over_shear_modulus": 1.94, "young_moduli_along_x_y_z_GPa": [116, 116, 121], "linear_compressibilities_along_x_y_z_per_TPa": [4.41, 4.41, 5.54], "longitudinal_sound_speed_km_per_s": 4.7, "transverse_sound_speed_km_per_s": 2.6, "mean_sound_speed_km_per_s": 2.89, "debye_temperature_K": 323, "minimum_lattice_thermal_conductivity_W_per_m_K": 0.77}, "ground_state": {"method": "r²SCAN", "program": "dft", "energy_above_hull_meV_per_atom": 0, "magnetic_order": "none"}, "notes_on_the_results": {"notes": ["The remaining notes are on the crystal's structure and ground state.", "In r²SCAN, a gap as narrow as this crystal's is often half the real one, or less."]}, "run_times": {"this_property": ["r²SCAN relaxation in a fixed cell for the elastic constants, 4 runs (5 atoms, 600 k-points, 3 steps): 12 to 15 s each on 16 vCPUs (AMD EPYC), summing to 54 s."]}}